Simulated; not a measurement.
{"material": "amorphous SiO₂/largely crystalline HfO₂ with an oxide layer of 75% V and 25% Zr", "family": "dipole layers between amorphous silica and largely crystalline hafnia", "design": {"dopant": "Zr", "codopant": "V", "share": 75}, "added_cations_1e14_per_cm2": {"V": 5.44, "Zr": 1.81}, "method": "Learned potentials made this structure. NEP89 quenched the two films, and PET-MAD relaxed them, and then, with every mass set to 25 u, melted the middle of the stack at 5000 K, held it at 3200 K for 4.5 ps, cooled it to 1400 K in 9 ps and then to 100 K, and relaxed it. r²SCAN at 500 eV (PAW, Γ point, dipole correction) then relaxed it for up to 12 steps, towards 0.12 eV/Å. Atoms tagged 0 stayed where the potentials put them, and those tagged 2 moved as one body. The undoped stacks' and crystalline oxides' values were calculated beforehand in the DFT code, with the same PAW files. A threshold shift is the vacuum step of a blank, which is the same stack with a layer of HfO₂, less this stack's.", "check_against_measurements": "This method missed its check: for six elements, differences between mean shifts were 0.32 V off, where 0.25 was allowed and predicting no change gives 0.44. That supports a large change's direction, and not its size. The other quantities are unchecked. No measured shift was compared for V. No measured shift was compared for Zr.", "limits": "There is no silicon channel, gate metal or fixed charge, and the layer was put at the interface by hand. The potentials have no explicit long-range electrostatics. PET-MAD's energies favour large dipoles more than r²SCAN's do, so it probably exaggerates differences between layers. The slab's free faces can set its gap. The melt's height is fixed by an assumed volume for each oxide, which the added thickness mostly repeats.", "note": "This is one small glass. Its step scatters from glass to glass by 0.6 to 1.2 V, depending on the layer, so only the mean of many is a prediction. A state's shares are as the DFT code divides it among the atoms, and another division would give other shares.", "zero_of_the_shifts": "The blank only adds HfO₂ to HfO₂, which should shift nothing, yet its vacuum step lies 0.26 ± 0.05 V from that of the stack with no layer, for an unknown cause. So the zero of these shifts is unsure by about that much, and those from the blank were mostly more negative than the measured ones. This layer's mean shift is negative from the blank and positive from the stack with no layer, so the calculation doesn't show which way it moves a threshold.", "threshold_shift_of_all_cells_V": {"mean": -0.141, "standard_error": 0.065, "cells": 125, "mean_from_the_stack_with_no_layer": 0.126}, "r2SCAN": {"vacuum_step_hafnia_less_silica_eV": -1.54, "slab_gap_eV": 1.772, "highest_filled_state_shares": {"Si": 0.0, "O": 0.95, "Hf": 0.05, "Zr": 0.0, "V": 0.0}, "lowest_empty_state_shares": {"Si": 0.0, "O": 0.25, "Hf": 0.02, "Zr": 0.01, "V": 0.71}, "threshold_shift_V": -0.076, "largest_force_left_eV_per_angstrom": 0.113, "dopants": {"V": {"effective_coordination_number": 3.8, "oxygen_bond_angstrom": 1.735, "share_of_its_oxygens_on_Si": 0.17, "share_of_its_oxygens_on_Hf": 0.67}, "Zr": {"effective_coordination_number": 4.64, "oxygen_bond_angstrom": 2.055, "share_of_its_oxygens_on_Si": 0.18, "share_of_its_oxygens_on_Hf": 0.73}}, "Si_O_Si_bridges": 44, "oxygens_on_one_Si": 8, "O_O_bonds": 0}, "structure_from_the_learned_potentials": {"cell_angstrom": [10.5, 10.5, 30.0], "elements": "Si O Si O O O O O O Si O O O O Si Si O Si O Si O O O O Si O Si Si O O Si O O Si Si Si O O O Si O Si O O O Si Si Si Si O O O O O O O O O O O Si Si O O Si O O Si O O O O Hf O O O O O O O O O O O Hf Hf Hf O Hf O O O O O Hf Hf O O Hf O Hf O O O Hf O O O O Hf Hf O O Hf O O O O Hf Hf O O Hf Hf O O Hf O O Hf O O O Hf Hf O O O Hf O Hf O Hf O O O Zr V O O O O O O Zr V V O O O O O V O O V O O O V O", "tags": "111010101100101011100001100001100000100110101101111001101110001000011100111121222112111212221112212122221211222122212111211211122111122112212222111111111111111111111111111", "positions_angstrom": [[4.746, 8.8, 11.39], [0.398, 0.848, 10.694], [2.391, 8.043, 12.889], [9.895, 1.526, 6.296], [7.377, 1.532, 12.064], [2.95, 8.216, 5.573], [3.536, 9.108, 10.288], [3.954, 6.67, 8.998], [9.89, 0.589, 13.321], [0.155, 1.469, 12.21], [7.539, 0.433, 5.527], [5.524, 9.154, 5.498], [1.475, 7.289, 11.814], [8.316, 4.594, 7.939], [7.949, 8.093, 13.407], [4.426, 3.384, 8.821], [3.133, 3.78, 12.69], [7.258, 4.379, 9.124], [2.052, 2.668, 10.481], [0.412, 2.685, 6.838], [1.203, 8.597, 7.485], [1.874, 0.763, 8.463], [1.94, 2.366, 6.422], [7.378, 5.671, 10.091], [8.146, 5.719, 11.522], [10.326, 4.081, 6.274], [7.068, 9.426, 5.969], [8.041, 10.284, 8.568], [0.317, 2.795, 8.467], [4.001, 7.916, 12.548], [3.344, 2.712, 11.457], [9.375, 7.399, 7.519], [2.1, 6.208, 7.068], [9.219, 7.242, 5.901], [4.06, 9.236, 6.228], [2.875, 1.327, 7.273], [8.75, 4.965, 14.849], [3.12, 4.274, 8.493], [8.546, 5.795, 5.576], [8.133, 2.885, 11.559], [6.67, 8.247, 14.457], [1.636, 7.568, 6.295], [7.533, 6.893, 12.421], [5.764, 4.244, 8.468], [7.717, 3.083, 10.0], [7.193, 10.471, 11.649], [8.265, 1.59, 6.404], [4.373, 8.194, 9.194], [0.511, 6.761, 10.637], [4.542, 3.072, 10.424], [7.653, 10.256, 10.108], [0.289, 7.352, 5.368], [3.415, 0.221, 6.229], [9.754, 5.935, 11.25], [5.656, 8.059, 10.218], [9.588, 9.929, 8.232], [9.97, 9.797, 15.822], [10.085, 4.241, 17.055], [9.384, 7.79, 14.071], [7.849, 1.303, 7.983], [10.303, 8.498, 8.282], [2.657, 5.803, 8.542], [1.436, 5.904, 9.613], [7.112, 9.356, 7.601], [8.732, 4.411, 6.395], [4.313, 8.902, 7.779], [8.168, 8.371, 5.367], [1.099, 1.761, 9.514], [5.646, 10.038, 11.862], [10.45, 8.044, 9.818], [4.19, 2.051, 7.919], [7.878, 3.098, 5.902], [0.164, 1.123, 15.071], [3.809, 2.032, 14.81], [7.386, 5.392, 17.37], [5.866, 6.726, 18.738], [0.734, 4.282, 24.632], [7.188, 8.862, 17.014], [4.236, 4.282, 24.632], [0.735, 9.531, 24.632], [9.487, 1.873, 22.623], [1.254, 6.273, 16.999], [9.399, 8.926, 18.44], [7.736, 9.53, 24.632], [1.67, 4.353, 17.045], [1.962, 1.62, 19.574], [7.825, 7.361, 18.303], [4.237, 9.53, 24.632], [0.548, 7.442, 18.567], [5.986, 9.848, 22.812], [5.984, 1.875, 22.623], [9.487, 9.847, 22.812], [3.49, 4.793, 18.285], [2.261, 6.999, 19.565], [8.528, 0.128, 17.135], [2.485, 8.38, 24.203], [4.232, 7.09, 24.57], [2.533, 10.062, 19.272], [9.487, 3.131, 24.205], [9.48, 6.196, 19.169], [4.236, 5.716, 23.102], [7.738, 4.281, 24.633], [7.738, 7.089, 24.573], [4.237, 1.841, 24.579], [9.449, 9.914, 20.313], [2.486, 4.6, 22.814], [2.113, 0.169, 15.446], [0.676, 5.195, 20.96], [9.487, 4.595, 22.81], [5.986, 3.13, 24.206], [9.487, 8.38, 24.204], [7.778, 0.502, 20.991], [0.736, 7.089, 24.576], [4.238, 0.468, 23.107], [2.48, 7.126, 22.619], [4.311, 5.771, 20.95], [0.737, 1.84, 24.578], [0.951, 0.887, 17.642], [5.713, 7.427, 20.623], [2.436, 8.62, 20.706], [2.488, 1.878, 22.624], [4.635, 9.654, 16.575], [7.57, 2.018, 19.707], [2.486, 3.132, 24.207], [0.629, 0.603, 20.85], [1.471, 8.78, 17.244], [2.688, 4.718, 20.181], [5.987, 4.598, 22.814], [5.987, 7.124, 22.62], [5.538, 4.698, 18.194], [4.406, 8.803, 20.856], [9.136, 0.906, 18.904], [7.511, 8.266, 20.101], [7.737, 0.466, 23.105], [0.736, 5.717, 23.103], [7.846, 5.593, 21.009], [8.036, 9.456, 12.556], [7.736, 1.839, 24.574], [0.738, 0.468, 23.106], [6.681, 0.399, 15.555], [7.738, 5.715, 23.103], [9.489, 7.123, 22.621], [5.986, 8.381, 24.202], [2.487, 9.852, 22.815], [3.418, 1.338, 17.766], [3.714, 1.297, 12.193], [0.281, 7.948, 15.457], [2.212, 10.404, 17.235], [9.103, 1.682, 16.105], [1.287, 2.945, 15.5], [9.732, 2.751, 11.836], [3.108, 4.558, 15.367], [1.902, 7.58, 14.351], [1.371, 3.456, 18.841], [5.157, 1.505, 16.765], [8.895, 5.227, 16.403], [2.719, 3.289, 14.388], [6.202, 3.465, 19.509], [6.735, 1.12, 18.061], [0.389, 8.456, 20.457], [5.47, 3.382, 16.718], [3.231, 2.84, 20.419], [9.387, 5.022, 20.531], [4.424, 10.091, 14.116], [9.356, 6.997, 16.729], [6.056, 9.34, 15.721], [2.132, 9.688, 12.883], [7.791, 4.305, 12.262], [1.422, 1.854, 13.258], [3.147, 0.423, 13.634], [9.05, 3.491, 19.955]]}, "structure_after_r2SCAN": {"cell_angstrom": [10.5, 10.5, 30.0], "elements": "Si O Si O O O O O O Si O O O O Si Si O Si O Si O O O O Si O Si Si O O Si O O Si Si Si O O O Si O Si O O O Si Si Si Si O O O O O O O O O O O Si Si O O Si O O Si O O O O Hf O O O O O O O O O O O Hf Hf Hf O Hf O O O O O Hf Hf O O Hf O Hf O O O Hf O O O O Hf Hf O O Hf O O O O Hf Hf O O Hf Hf O O Hf O O Hf O O O Hf Hf O O O Hf O Hf O Hf O O O Zr V O O O O O O Zr V V O O O O O V O O V O O O V O", "tags": "111010101100101011100001100001100000100110101101111001101110001000011100111121222112111212221112212122221211222122212111211211122111122112212222111111111111111111111111111", "positions_angstrom": [[4.714, 8.87, 11.365], [0.366, 0.899, 10.679], [2.37, 8.151, 12.868], [9.895, 1.526, 6.296], [7.334, 1.621, 12.042], [2.95, 8.216, 5.573], [3.498, 9.128, 10.262], [3.954, 6.67, 8.998], [9.88, 0.68, 13.286], [0.132, 1.559, 12.17], [7.539, 0.433, 5.527], [5.524, 9.154, 5.498], [1.473, 7.336, 11.82], [8.316, 4.594, 7.939], [7.894, 8.198, 13.382], [4.426, 3.384, 8.821], [3.108, 3.889, 12.614], [7.25, 4.421, 9.114], [2.054, 2.684, 10.453], [0.412, 2.685, 6.838], [1.203, 8.597, 7.485], [1.874, 0.763, 8.463], [1.94, 2.366, 6.422], [7.372, 5.73, 10.062], [8.132, 5.8, 11.499], [10.326, 4.081, 6.274], [7.068, 9.426, 5.969], [8.041, 10.284, 8.568], [0.317, 2.795, 8.467], [3.98, 8.014, 12.549], [3.332, 2.771, 11.432], [9.375, 7.399, 7.519], [2.1, 6.208, 7.068], [9.219, 7.242, 5.901], [4.06, 9.236, 6.228], [2.875, 1.327, 7.273], [8.591, 5.291, 14.706], [3.12, 4.274, 8.493], [8.546, 5.795, 5.576], [8.102, 2.968, 11.547], [6.609, 8.343, 14.433], [1.636, 7.568, 6.295], [7.525, 7.004, 12.367], [5.764, 4.244, 8.468], [7.7, 3.135, 9.991], [7.144, 10.566, 11.621], [8.265, 1.59, 6.404], [4.352, 8.2, 9.192], [0.519, 6.789, 10.641], [4.552, 3.098, 10.422], [7.642, 10.288, 10.106], [0.289, 7.352, 5.368], [3.415, 0.221, 6.229], [9.749, 5.979, 11.25], [5.631, 8.1, 10.224], [9.588, 9.929, 8.232], [9.918, 10.012, 15.775], [10.013, 4.501, 16.832], [9.356, 7.954, 14.014], [7.849, 1.303, 7.983], [10.303, 8.498, 8.282], [2.657, 5.803, 8.542], [1.447, 5.922, 9.629], [7.112, 9.356, 7.601], [8.732, 4.411, 6.395], [4.313, 8.902, 7.779], [8.168, 8.371, 5.367], [1.098, 1.77, 9.498], [5.59, 10.138, 11.804], [10.46, 8.066, 9.819], [4.19, 2.051, 7.919], [7.878, 3.098, 5.902], [0.123, 1.317, 15.015], [3.778, 2.211, 14.746], [7.286, 5.624, 17.267], [5.772, 6.995, 18.61], [0.602, 4.593, 24.485], [7.12, 9.11, 16.903], [4.103, 4.594, 24.486], [0.603, 9.843, 24.486], [9.355, 2.184, 22.476], [1.158, 6.539, 16.916], [9.303, 9.16, 18.342], [7.603, 9.842, 24.485], [1.582, 4.621, 16.909], [1.83, 1.918, 19.473], [7.732, 7.614, 18.176], [4.104, 9.842, 24.486], [0.452, 7.699, 18.501], [5.854, 10.159, 22.666], [5.852, 2.186, 22.476], [9.354, 10.159, 22.665], [3.385, 5.068, 18.161], [2.162, 7.274, 19.492], [8.426, 0.367, 17.008], [2.353, 8.692, 24.056], [4.1, 7.402, 24.423], [2.423, 10.369, 19.168], [9.354, 3.442, 24.058], [9.375, 6.45, 19.05], [4.104, 6.027, 22.956], [7.606, 4.593, 24.486], [7.606, 7.4, 24.426], [4.105, 2.152, 24.433], [9.309, 10.173, 20.184], [2.353, 4.911, 22.667], [2.091, 0.344, 15.373], [0.551, 5.484, 20.825], [9.354, 4.906, 22.663], [5.854, 3.442, 24.059], [9.354, 8.691, 24.057], [7.646, 0.781, 20.847], [0.604, 7.4, 24.43], [4.105, 0.78, 22.96], [2.348, 7.438, 22.472], [4.199, 6.069, 20.812], [0.604, 2.152, 24.432], [0.869, 1.144, 17.503], [5.608, 7.732, 20.474], [2.328, 8.895, 20.631], [2.355, 2.19, 22.478], [4.573, 9.785, 16.528], [7.455, 2.278, 19.548], [2.354, 3.444, 24.06], [0.506, 0.898, 20.726], [1.402, 9.031, 17.206], [2.58, 5.019, 20.05], [5.855, 4.91, 22.668], [5.854, 7.435, 22.474], [5.437, 4.968, 18.075], [4.297, 9.111, 20.684], [9.037, 1.157, 18.774], [7.418, 8.542, 19.979], [7.605, 0.777, 22.958], [0.603, 6.029, 22.956], [7.72, 5.874, 20.863], [7.962, 9.582, 12.575], [7.604, 2.15, 24.428], [0.605, 0.779, 22.959], [6.561, 0.611, 15.42], [7.606, 6.026, 22.956], [9.357, 7.435, 22.474], [5.854, 8.692, 24.056], [2.355, 10.163, 22.669], [3.357, 1.565, 17.638], [3.706, 1.385, 12.197], [0.232, 8.164, 15.397], [2.153, 10.645, 17.193], [9.016, 1.897, 15.958], [1.258, 3.125, 15.417], [9.7, 2.833, 11.807], [3.028, 4.782, 15.24], [1.873, 7.745, 14.344], [1.257, 3.732, 18.701], [5.078, 1.772, 16.594], [8.768, 5.48, 16.268], [2.678, 3.465, 14.307], [6.104, 3.742, 19.386], [6.654, 1.389, 17.906], [0.299, 8.761, 20.353], [5.361, 3.642, 16.604], [3.112, 3.133, 20.29], [9.264, 5.284, 20.411], [4.399, 10.201, 14.114], [9.255, 7.22, 16.62], [5.946, 9.542, 15.6], [2.118, 9.798, 12.831], [7.76, 4.39, 12.24], [1.395, 1.987, 13.203], [3.107, 0.525, 13.625], [8.942, 3.767, 19.804]]}, "run_times": ["melt and quench of 2 cells with the learned potential PET-MAD, 64 runs (171 atoms): 2,370 to 6,006 s each on 4 vCPUs (AMD EPYC, Intel Xeon).", "r²SCAN relaxation, 128 runs (171 atoms): 114 to 1,258 s each on 16 vCPUs (AMD EPYC, Intel Xeon).", "HSE06 single point, 3 runs (171 atoms): 1,173 to 1,382 s each on 16 vCPUs (Intel Xeon)."]}